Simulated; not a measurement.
{"formula": "GdRh4B4", "space_group": "P4_2/nmc", "property": "relaxed structure and formation energy", "method": {"name": "r²SCAN", "program": "dft", "known_error": "On alloys and other crystals with few anions or none in our tests, it missed measured formation enthalpies by 0.05 eV per atom and volumes by 1.5% on average. Its competing phases and elements may have used one too. Put on one zero, their energies agreed within 0.13 meV per atom in nine of ten, but about one magnetic run in fifty ended in another state."}, "notes": ["A learned potential took the relaxation's first steps, and DFT finished it. No distortion of lower symmetry was looked for, except any that an order of spins or orbitals brings, so the crystal may be unstable against one.", "The hull is built from a list of measured and predicted phases of these elements, in the same method. Most of those were relaxed by a learned potential and then loosely by DFT, which in a few left the potential's cell as it was.", "In our tests the cohesive energies of 22 transition metals missed by 0.4 eV per atom on average, and a compound carries its elements' errors in proportion.", "The states at the Fermi level are averaged over about 0.1 eV.", "The formation energy is relative to ferromagnetic hcp Gd, fcc Rh and α-rhombohedral B.", "A real form can lie above another if it is made at high pressure or temperature. DFT can also misrank two forms, as r²SCAN puts rutile above anatase, and hcp Co above bcc.", "r²SCAN can choose the wrong magnetic order in a metal."], "caution": "Some of these results are doubtful; see the notes after them.", "structure": {"origin_choice": 2, "cell": {"a": 5.318, "c": 7.442}, "sites": [["Gd", "2a", 0.75, 0.25, 0.75], ["Rh", "8g", 0.25, 0.5016, 0.6053], ["B", "8g", 0.25, 0.0803, 0.9008]], "relaxed_in": "r²SCAN", "before_relaxation": {"source": "a calculated one from the Materials Project", "space_group": "P4_2/nmc", "origin_choice": 2, "cell": {"a": 5.35, "c": 7.483}, "sites": [["Gd", "2a", 0.75, 0.25, 0.75], ["Rh", "8g", 0.25, 0.5012, 0.6061], ["B", "8g", 0.25, 0.0811, 0.9017]]}}, "values": {"formation_energy_eV_per_atom": -0.617, "energy_above_hull_meV_per_atom": 25, "cohesive_energy_eV_per_atom": 6.23, "band_gap_eV": 0.0, "states_at_fermi_level_per_eV_per_atom": 0.49, "unenhanced_sommerfeld_coefficient_mJ_per_K2_per_mol_of_atoms": 1.15, "density_g_per_cm3": 9.66, "volume_Å3_per_atom": 11.7, "magnetic_order": "antiferromagnetic", "kind_of_order_is_decided_in_this_method": false, "net_moment_μB_per_formula_unit": 0.0, "dimensions_of_bonding": 3, "is_polar": false, "nearest_neighbours_Å": {"B–B": 1.81, "Rh–B": 2.2, "Gd–Rh": 2.96}, "neighbours": {"Gd": "12 Rh (4 at 2.96 and 8 at 3.17 Å) and 12 B (8 at 3.02 and 4 at 3.14 Å)", "Rh": "5 B (2 at 2.20, 2 at 2.22 and 1 at 2.24 Å), 6 Rh at 2.64 to 3.09 Å and 3 Gd (1 at 2.96 and 2 at 3.17 Å)", "B": "1 B at 1.81 Å, 5 Rh (2 at 2.20, 2 at 2.22 and 1 at 2.24 Å) and 3 Gd (2 at 3.02 and 1 at 3.14 Å)"}, "lowest_mixture_of_other_formulas": [{"formula": "Gd2Rh9B6", "space_group": "P6/mmm", "share_of_atoms": 0.687, "formation_energy_eV_per_atom": -0.691, "structure_is_by_analogy": true}, {"formula": "RhB", "space_group": "P6_3/mmc", "share_of_atoms": 0.162, "formation_energy_eV_per_atom": -0.435, "structure_is_from": "the Materials Project"}, {"formula": "GdB4", "space_group": "P4/mbm", "share_of_atoms": 0.151, "formation_energy_eV_per_atom": -0.646, "structure_is_from": "the Materials Project"}], "energy_above_that_mixture_meV_per_atom": 25}, "notes_on_the_results": {"notes": ["Another structure of this formula, one built by analogy with a form of GdIr₄B₄, in space group P4_2/n, lies 23 meV per atom below the crystal. That structure has a formation energy of −0.640 eV per atom and 12.4 Å³ per atom, and is listed with 18 atoms in its primitive cell. On its own mesh of k-points, that structure's gap is zero in r²SCAN.", "The relaxed crystal is itself among the listed phases, one from the Materials Project, and the Materials Project or the COD lists a sample in its space group.", "The magnetic order is undecided, since the lowest states are too close to rank with confidence."]}, "run_times": {"relaxation_and_ground_state": ["r²SCAN single point (18 atoms, 75 k-points, spin-polarised): 16 s on 4 vCPUs (AMD EPYC).", "r²SCAN single point, 13 runs (spin-polarised): from 10 s (18 atoms, 256 k-points, light settings) to 71 s (36 atoms, 256 k-points) on 16 vCPUs (AMD EPYC), summing to 7.2 min.", "r²SCAN relaxation (18 atoms, 245 k-points, spin-polarised, 5 steps): 18 s on 16 vCPUs (AMD EPYC).", "r²SCAN single point with band energies (18 atoms, 512 k-points, bands at 123 k-points, spin-polarised): 59 s on 16 vCPUs (AMD EPYC).", "Together these used 2.3 vCPU-hours."]}}